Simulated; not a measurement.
{"material": "Pm-3m SrMg(111) on Fm-3m Ag(111)", "family": "joints between two conductors", "design": {"substrate": "Ag", "film": "SrMg", "fit": 1}, "method": "One abrupt interface between two stoichiometric slabs in vacuum, at 0 K, with the film strained to the substrate. Indices are on the axes of each space group's standard setting. Each crystal was relaxed beforehand in r²SCAN+rVV10 in VASP. The learned potential PET-MAD ranked its faces and endings, and with D3 chose the arrangement, and but for magnetic metals and some other magnets set the film's thinning and inner displacements and each slab's far face, which DFT holds as they are. r²SCAN+rVV10 in our DFT code (PAW, 480 eV, dipole correction) relaxed up to 6 Å on each side of the interface, and the same atoms of each slab alone, for up to three pairs of endings. The values are those of the pair with the highest work of separation less the cost of its two cuts, which is the potential's less what the bare slabs gain in DFT.", "check_against_measurements": {"summary": "The works were compared with published values for 30 pairs. The 6 pairs of solid elements, whose values rest on estimated surface energies, were 0.27 J/m² off (root mean square), but the 24 of a metal on a carbide, nitride or boride, mostly measured as liquid drops and then raised by 28% (the median by which the solid metals' calculated surface energies exceed their liquids' measured surface tensions), were 1.3 J/m² too high on average, and their differences hardly beat predicting none (1.15 against 1.26 J/m²). The work functions of 41 faces, nearly all of elements, were 0.31 eV off, and 0.11 eV too low on average. Works between other compounds, and the distance, are unchecked. About a fifth of the library was added after this comparison: most of its magnets, ordered alloys and semimetals, every crystal of over 24 atoms, and those with Pr, Nd or a noble gas.", "properties": {"work of separation": {"bar": "missed, with an error in a change of 1.18 J/m², against a bar of 0.45 and 1.44 for predicting no change", "least_change_taken_as_resolved": "1.45 J/m²"}, "contact potential": {"bar": "missed, with an error in a change of 0.41 eV, against a bar of 0.30 and 0.82 for predicting no change", "least_change_taken_as_resolved": "0.45 eV"}}}, "warnings": ["Nothing tests how far the two crystals would react in time, or whether this interface could be grown. Other faces, endings or oxygen contents can give very different values."], "substrate": {"formula": "Ag", "space_group": "Fm-3m", "lattice_lengths_A": [4.083, 4.083, 4.083], "face": "(111)", "cells_in_the_ending": 1, "outer_planes_before_relaxing": "Ag, Ag at 2.4 Å", "bare_work_function_eV": 4.46}, "film": {"formula": "SrMg", "space_group": "Pm-3m", "lattice_lengths_A": [4.179, 4.179, 4.179], "face": "(111)", "cells_in_the_ending": 1, "outer_planes_before_relaxing": "Mg, Sr at 1.2 Å, Mg at 2.4 Å", "on_the_relaxed_bare_face": "each element's outermost atom lies at a depth of 0.0 Å for Mg and 0.8 Å for Sr", "note": "The lattice lengths are the unstrained crystal's, and the bare levels the strained film's.", "bare_work_function_eV": 3.02}, "fit": "1 cell of SrMg(111) on 4 of Ag(111), with [1-10] along [10-1], in 28.9 Å² and 30 atoms; the film is strained by −2.3% and −2.3% in the plane and +0.8% along its normal", "values": {"work_of_separation_J_per_m2": 1.74, "shortest_distance_across_A": 2.72, "contact_potential_eV": -1.45}, "standard_errors": {}, "definitions": {"work_of_separation_J_per_m2": "The energy to part the interface into two relaxed slabs, with the film still strained.", "shortest_distance_across_A": "The shortest distance between an atom of the substrate and one of the film.", "contact_potential_eV": "The film's work function less the substrate's, on the bare faces that join."}, "search": ["the learned potential PET-MAD, with D3's dispersion, relaxed 32 placings of 2 pairs of endings, and has a work of separation of 1.81 J/m² for this one", "SrMg ends, before relaxing and in one cell of its face, in Mg, Sr at 1.2 Å, Mg at 2.4 Å"], "other_endings": ["in the same DFT with SrMg ending in Sr, Mg at 1.2 Å, Sr at 2.4 Å, which ranks 0.45 J/m² behind: contact potential −1.98 eV and work of separation 1.29 J/m², with a bare work function of 2.49 eV for SrMg and Sr–Ag nearest across (its joined cell's furthest atom, of Sr, moved 0.52 Å)"], "bonding": "shortest distance across 2.72 Å (Mg–Ag, the film's atom first); contacts within 1.17 times their covalent radii and 0.7 Å of both atoms' shortest: Mg–Ag 13.9 per nm² at 2.72–2.98 Å, Sr–Ag 10.4 per nm² at 3.30–3.32 Å", "structure": {"cell_A": [[5.774, 0.0, 0.0], [-2.887, 5.0, 0.0], [0.0, 0.0, 35.84]], "symbols": "Ag Ag Ag Ag Ag Ag Ag Ag Ag Ag Ag Ag Ag Ag Ag Ag Ag Ag Ag Ag Sr Mg Sr Mg Sr Mg Sr Mg Sr Mg", "substrate_atoms": 20, "positions_from_the_learned_potential_A": [[0.0, 1.67, 6.85], [2.89, 5.0, 9.21], [1.44, 0.83, 11.56], [0.02, 1.68, 13.92], [5.76, 0.02, 16.22], [-1.44, 4.17, 6.85], [4.33, 2.5, 9.21], [0.0, 3.33, 11.56], [-1.45, 4.17, 13.88], [-1.44, 2.49, 16.22], [2.89, 1.67, 6.85], [0.0, 5.0, 9.21], [4.33, 0.83, 11.56], [2.87, 1.68, 13.92], [2.9, 0.03, 16.22], [1.44, 4.17, 6.85], [1.44, 2.5, 9.21], [2.89, 3.33, 11.56], [1.44, 4.14, 13.93], [1.45, 2.53, 17.2], [-1.44, 4.15, 28.99], [1.45, 2.48, 27.51], [4.33, 0.81, 26.51], [-1.43, 4.15, 25.39], [1.45, 2.48, 24.02], [4.33, 0.82, 22.84], [-1.44, 4.15, 21.78], [1.44, 2.49, 20.23], [4.33, 0.82, 19.09], [-1.44, 4.16, 18.37]], "relaxed_positions_A": [[0.0, 1.67, 6.85], [2.89, 5.0, 9.21], [1.44, 0.83, 11.56], [0.02, 1.67, 13.9], [5.77, 0.01, 16.2], [-1.44, 4.17, 6.85], [4.33, 2.5, 9.21], [0.0, 3.33, 11.56], [-1.44, 4.16, 13.87], [-1.42, 2.48, 16.21], [2.89, 1.67, 6.85], [0.0, 5.0, 9.21], [4.33, 0.83, 11.56], [2.88, 1.67, 13.91], [2.91, 0.01, 16.21], [1.44, 4.17, 6.85], [1.44, 2.5, 9.21], [2.89, 3.33, 11.56], [1.45, 4.14, 13.91], [1.46, 2.51, 17.19], [-1.44, 4.15, 28.96], [1.45, 2.48, 27.48], [4.34, 0.81, 26.48], [-1.43, 4.15, 25.36], [1.45, 2.48, 23.99], [4.33, 0.82, 22.81], [-1.44, 4.15, 21.77], [1.48, 2.47, 20.17], [4.33, 0.82, 19.08], [-1.46, 4.17, 18.35]], "largest_force_eV_per_A": 0.025}, "run_times": ["structure search with the learned potential PET-MAD and D3 (30 atoms): 64 s on 16 vCPUs (AMD EPYC).", "r²SCAN+rVV10 relaxation of a slab in our DFT code, 4 runs (10 to 30 atoms): 25 to 65 s each on 16 vCPUs (Intel Xeon).", "r²SCAN+rVV10 single point of a slab in our DFT code, 4 runs (10 to 30 atoms): 8 to 65 s each on 16 vCPUs (AMD EPYC, Intel Xeon).", "r²SCAN+rVV10 relaxation of a slab in our DFT code (10 atoms): 43 s on 16 vCPUs (Intel Xeon).", "r²SCAN+rVV10 single point of a slab in our DFT code (10 atoms): 34 s on 16 vCPUs (Intel Xeon)."]}